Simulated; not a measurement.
{"formula": "Mg3ZnV8O16", "space_group": "C2", "property": "electric field gradients and quadrupole couplings", "method": {"name": "r²SCAN+U (U = 1 eV on V)", "program": "dft", "known_error": "In our tests on 74 crystals, none a known magnet or with a U, 83 quadrupole couplings lay typically 10% from the measured ones, but small ones can be far off, and in four salts with nearly degenerate d orbitals Fe's Mössbauer splittings were mostly 1.6 to 3 times too large."}, "notes": ["The gradients are for atoms at rest. Vzz is the tensor's principal value of largest size. A coupling is the size of eQVzz/h, for the isotope's tabulated quadrupole moment Q (Stone, IAEA, INDC(NDS)-0833, 2021). A site's number counts its element's sites in the structure's order.", "The gradients are those of the magnetic state, whose order, uneven filling of the orbitals or slight distortion can give a site a gradient or an asymmetry that the structure's symmetry forbids. Where it makes a site's atoms differ, the largest is given. An NQR line leaves out the hyperfine field of that order, which would split it.", "The remaining notes are on the crystal's structure and ground state.", "In our tests on oxides, the gap in r²SCAN with a U missed measured ones by 0.5 eV on average, and was about as often too wide as too narrow.", "r²SCAN+U can choose the wrong magnetic order, or give one to a crystal that really has none.", "With a U, an order of the d orbitals can distort a crystal far more than it really does."], "caution": "Some of these results are doubtful; see the notes after them.", "values": {"sites": {"Mg1": {"Vzz_1e21_V_per_m2": -0.053, "asymmetry": 0.15, "isotope": "25Mg", "quadrupole_coupling_size_MHz": 0.253, "highest_NQR_line_MHz": 0.076}, "Mg2": {"Vzz_1e21_V_per_m2": 0.102, "asymmetry": 0.67, "isotope": "25Mg", "quadrupole_coupling_size_MHz": 0.489, "highest_NQR_line_MHz": 0.137}, "Zn": {"Vzz_1e21_V_per_m2": -0.2, "asymmetry": 0.99, "isotope": "67Zn", "quadrupole_coupling_size_MHz": 0.595, "highest_NQR_line_MHz": 0.158}, "V1": {"Vzz_1e21_V_per_m2": -7.26, "asymmetry": 0.15, "Vzz_axis": "at 68° to its shortest bond (to O)", "isotope": "51V", "quadrupole_coupling_size_MHz": 9.13, "highest_NQR_line_MHz": 1.95}, "V2": {"Vzz_1e21_V_per_m2": -7.25, "asymmetry": 0.09, "Vzz_axis": "at 69° to its shortest bond (to O)", "isotope": "51V", "quadrupole_coupling_size_MHz": 9.11, "highest_NQR_line_MHz": 1.95}, "V3": {"Vzz_1e21_V_per_m2": -7.27, "asymmetry": 0.1, "Vzz_axis": "at 66° to its shortest bond (to O)", "isotope": "51V", "quadrupole_coupling_size_MHz": 9.14, "highest_NQR_line_MHz": 1.96}, "V4": {"Vzz_1e21_V_per_m2": -7.28, "asymmetry": 0.17, "Vzz_axis": "at 66° to its shortest bond (to O)", "isotope": "51V", "quadrupole_coupling_size_MHz": 9.15, "highest_NQR_line_MHz": 1.96}, "O1": {"Vzz_1e21_V_per_m2": -1.04, "asymmetry": 0.93, "isotope": "17O", "quadrupole_coupling_size_MHz": 0.646, "highest_NQR_line_MHz": 0.173}, "O2": {"Vzz_1e21_V_per_m2": -1.0, "asymmetry": 0.8, "isotope": "17O", "quadrupole_coupling_size_MHz": 0.62, "highest_NQR_line_MHz": 0.17}, "O3": {"Vzz_1e21_V_per_m2": 1.04, "asymmetry": 0.93, "isotope": "17O", "quadrupole_coupling_size_MHz": 0.643, "highest_NQR_line_MHz": 0.172}, "O4": {"Vzz_1e21_V_per_m2": 1.07, "asymmetry": 0.81, "isotope": "17O", "quadrupole_coupling_size_MHz": 0.663, "highest_NQR_line_MHz": 0.181}, "O5": {"Vzz_1e21_V_per_m2": -1.0, "asymmetry": 0.9, "isotope": "17O", "quadrupole_coupling_size_MHz": 0.618, "highest_NQR_line_MHz": 0.166}, "O6": {"Vzz_1e21_V_per_m2": 2.24, "asymmetry": 0.51, "isotope": "17O", "quadrupole_coupling_size_MHz": 1.39, "highest_NQR_line_MHz": 0.398}, "O7": {"Vzz_1e21_V_per_m2": 2.25, "asymmetry": 0.62, "isotope": "17O", "quadrupole_coupling_size_MHz": 1.39, "highest_NQR_line_MHz": 0.392}, "O8": {"Vzz_1e21_V_per_m2": 0.98, "asymmetry": 0.94, "isotope": "17O", "quadrupole_coupling_size_MHz": 0.604, "highest_NQR_line_MHz": 0.161}}}, "structure": {"cell": {"a": 8.468, "b": 8.34, "c": 8.468, "beta": 90}, "sites": [["Mg", "2a", 0, 0, 0], ["Mg", "4c", 0.2499, 0.2499, 0.749], ["Zn", "2b", 0, 0.4998, 0.5], ["V", "4c", 0.124, 0.1249, 0.3745], ["V", "4c", 0.1238, 0.3755, 0.1258], ["V", "4c", 0.1241, 0.625, 0.874], ["V", "4c", 0.1239, 0.8753, 0.6252], ["O", "4c", 0.1115, 0.8857, 0.3807], ["O", "4c", 0.1118, 0.3854, 0.8806], ["O", "4c", 0.1196, 0.1146, 0.611], ["O", "4c", 0.12, 0.615, 0.1111], ["O", "4c", 0.1307, 0.1357, 0.1385], ["O", "4c", 0.1308, 0.6353, 0.6381], ["O", "4c", 0.1389, 0.3649, 0.3702], ["O", "4c", 0.1388, 0.8648, 0.8693]], "relaxed_in": "r²SCAN+U (U = 1 eV on V)", "starting_structure": "a guess, made by putting other elements into another crystal's structure, and relaxing or resizing it with learned potentials"}, "ground_state": {"method": "r²SCAN+U", "program": "dft", "energy_above_hull_meV_per_atom": 0, "magnetic_order": "antiferromagnetic"}, "notes_on_the_results": {"notes": ["By Löwdin's projections, V1's d orbitals hold 3.30 electrons, and dxy + dx²−y² − (dxz + dyz)/2 − dz² is −0.58, with z along the axis of Vzz; V3's d orbitals hold 3.30 electrons, and dxy + dx²−y² − (dxz + dyz)/2 − dz² is −0.57, with z along the axis of Vzz; V4's d orbitals hold 3.30 electrons, and dxy + dx²−y² − (dxz + dyz)/2 − dz² is −0.56, with z along the axis of Vzz. These counts move charge from anions to cations, so they compare only between sites with like neighbours, and to about 0.03 electron. A positive imbalance makes Vzz more positive, but uneven p orbitals, which aren't counted, often outweigh it.", "Where the asymmetry is near 1, Vzz's sign and axis say little.", "The remaining notes are on the crystal's structure and ground state.", "The crystal's structure is within 0.1 Å of space group C222.", "The crystal's relaxation began in space group P-4m2 with 28 atoms in the primitive cell, and didn't keep that symmetry.", "The electrons with a U may settle in several states, and this is the lowest that a search found in this cell."]}, "run_times": {"this_property": ["r²SCAN+U single point with electric field gradients (56 atoms, 90 k-points, spin-polarised): 4.2 min on 16 vCPUs (AMD EPYC).", "r²SCAN+U single point (56 atoms, 90 k-points, spin-polarised): 4.9 min on 16 vCPUs (AMD EPYC).", "Together these used 2.4 vCPU-hours."]}}